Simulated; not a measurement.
{"formula": "Cu10Te4S13", "space_group": "Cm", "property": "point defect", "of": {"defect": "Te on Cu's site", "site": ["Cu", "2a", 0, 0, 0]}, "method": {"name": "r²SCAN supercell at one k-point, searched from several starting structures in PBEsol, corrected for its size, and set against HSE06's band edges", "program": "VASP 6.6.1, with our DFT code for the band edges and the permittivity, and pydefect 0.10.1 for the correction"}, "notes": ["The remaining notes are on the crystal's structure and ground state.", "r²SCAN puts Cu's and Ag's filled d levels too high, so such a compound's gap is typically 0.6 to 1.1 eV too narrow, and can close."], "caution": "Some of these results are doubtful; see the notes after them.", "values": {"host_band_gap_eV": 1.25, "stable_charges": [1, 0, -1], "transition_levels": [{"charges": "+1/0", "above_valence_band_eV": 0.47, "below_conduction_band_eV": 0.78}, {"charges": "0/-1", "above_valence_band_eV": 1.02, "below_conduction_band_eV": 0.23}], "formation_energy_with_fermi_level_at_valence_band_top_eV": {"+2": 0.96, "+1": 0.81, "0": 1.28, "-1": 2.3}, "formation_energy_with_fermi_level_in_mid_gap_eV": 1.28, "growth_for_these_energies": {"favours_the_defect": "most", "chemical_potentials_from_elements_at_0_K_eV": {"Te": 0.0, "Cu": -0.58}, "in_equilibrium_with": ["the phases into which the crystal would decompose, in its place", "elemental S", "elemental Te", "solid CuS from our own calculations"]}, "unpaired_electrons": {"+1": 0, "0": 1, "-1": 0}, "capture_of_a_carrier": {"charge_before": 1, "captures": "electron", "zero_phonon_line_eV": 0.78, "relaxation_energy_eV": 0.44, "mean_phonon_energy_meV": 15, "huang_rhys_factor": 30.4, "classical_barrier_to_nonradiative_capture_eV": 0.06, "emission_peak_if_radiative_eV": null, "emission_width_at_300_K_eV": null}}, "structure": {"cell": {"a": 10.142, "b": 14.619, "c": 8.914, "beta": 124.49}, "sites": [["Cu", "2a", 0, 0, 0], ["Cu", "2a", 0.4311, 0, 0.9897], ["Cu", "4b", 0.0952, 0.3742, 0.7456], ["Cu", "4b", 0.2147, 0.2545, 0.4976], ["Cu", "4b", 0.3305, 0.1098, 0.2265], ["Cu", "4b", 0.3356, 0.3747, 0.2451], ["Te", "2a", 0.2112, 0, 0.5283], ["Te", "2a", 0.6991, 0, 0.4696], ["Te", "4b", 0.4698, 0.2646, 0.9831], ["S", "2a", 0.2286, 0, 0.02], ["S", "2a", 0.7419, 0, 0.7711], ["S", "2a", 0.9631, 0, 0.2229], ["S", "4b", 0.0781, 0.3867, 0.9921], ["S", "4b", 0.1995, 0.2363, 0.7438], ["S", "4b", 0.3419, 0.1263, 0.4807], ["S", "4b", 0.3693, 0.3747, 0.5203], ["S", "4b", 0.453, 0.2401, 0.2453]], "relaxed_in": "r²SCAN", "starting_structure": "a calculated one from the Open Quantum Materials Database"}, "ground_state": {"method": "r²SCAN", "program": "our DFT code", "energy_above_hull_meV_per_atom": 19, "magnetic_order": "none"}, "notes_on_the_results": {"notes": ["Charges from +3 to −1 were calculated, in a supercell of 54 atoms whose images lie 10.1 Å apart. There, at one mean-value k-point, away from Γ, VASP relaxed 21 defect structures with PBEsol, and then, with r²SCAN, the best at each charge that the defect held. A relaxation stops, often at its first step in the second functional, once it is predicted to gain under 4 meV more in the first or 8 meV in the second, and that gain is counted. One that runs out of steps may have up to 50 meV left. The size correction (after Kumagai and Oba) uses a static permittivity of 12.5 to 13.7 by axis. Of three sites it is on the one that is lowest at a charge of +3, by 0.69 and 1.03 eV in PBEsol. Its other charges were started only there, and on another site its levels may differ. Of the six sites that Cu has, only three were calculated.", "Aligned by the mean electrostatic potential, HSE06's valence-band top lies 0.63 eV below r²SCAN's, and its conduction-band bottom 0.03 eV above r²SCAN's, whose gap is 0.58 eV with the supercell's settings. These values leave out spin–orbit coupling, which narrows the ground state's gap by 0.02 eV. Unless it is said below, a deep level stays put while those edges move, so its depth changes by that edge's shift.", "At a charge of +1, it has 3 S at 2.58 to 2.65 Å, where Cu had 3 S at 2.22 Å. At a charge of 0, with one unpaired electron, it has 2 S at 2.38 to 2.72 Å, where Cu had 3 S at 2.22 Å (of which 1 S is now 2.96 Å away), and lies 0.8 Å off the site. At a charge of −1, it has 3 S at 2.41 to 2.74 Å, where Cu had 3 S at 2.22 Å, and lies 0.8 Å off the site.", "These energies put the crystal 19 meV per atom above its competing phases of other formulas, which is within the functional's error, so it is taken as level with them, which narrows the chemical potentials' range or fixes them.", "At a charge of +1 the defect can capture an electron from the conduction-band bottom, which frees 0.78 eV. The atoms then move, by 11.7 amu^½ Å in mass-weighted distance, and give 0.44 eV to phonons, so the emission peaks at 0.34 eV. By the forces that set off that motion, the phonons' mean energy is 15 meV, and so the Huang–Rhys factor is 30. That makes the band 0.19 eV wide at half its height in the cold, and 0.36 eV at 300 K. The two states' parabolas cross 0.06 eV up, which is the classical barrier to capture without light. Any error in HSE06's gap passes into these energies. Stiff modes rule the phonons' mean energy, so the Huang–Rhys factor is a lower bound. By these energies so much of what the capture frees goes to phonons that it would hardly give light, so its peak and width are only for information. In our tests in GaN, this method's emission peaks were 0.15 to 0.9 eV too low.", "Not every starting structure settled in the search for a distortion that traps an electron at a charge of +1, so a lower state at a charge of 0 may have been missed.", "At a charge of +2, where it isn't stable, the last carriers may be the band's own, which only so small a cell holds near the defect. The level (+1/0) lies inside r²SCAN's own valence band, and would leave the gap if it moved with that edge to HSE06's. Only the nearest neighbours are listed, so longer bonds may be left out."], "on_the_method": {"known_error": "This sort of defect wasn't checked systematically, but donors' levels deeper than 0.1 eV were 0.4 eV from measured ones on average, and anion vacancies' 0.6 eV; formation energies were 0.5 eV off for Schottky and Frenkel pairs, nearly all in halides, and a like calculation of neutral oxygen vacancies was 0.8 eV off."}}, "run_times": {"this_property": ["Our DFT code, HSE06 single point with band energies (27 atoms, 3×3×3 k-mesh, bands at 5 k-points): 6.3 min on 32 vCPUs (AMD EPYC).", "Our DFT code, r²SCAN single point with band energies (27 atoms, 32 k-points, bands at 4 k-points): 13 s on 16 vCPUs (AMD EPYC).", "Our DFT code, r²SCAN DFPT Γ-point phonons, permittivity and Born charges with their ground state (27 atoms, 45 k-points, 135-point k-mesh for the density and further k-points of its own for the field's response): 14 min on 16 vCPUs (AMD EPYC).", "pydefect, finite-size charge corrections, 24 runs: 2 to 3 s each on 4 vCPUs (AMD EPYC), summing to 52 s.", "Its runs, timed or not, include those on the perfect crystal, and any on an element, but not those behind its hull of competing phases."]}}